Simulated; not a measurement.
{"formula": "Y5Co2Al2", "space_group": "Pbam", "property": "altermagnetism and spin splitting", "method": {"name": "r²SCAN", "program": "dft", "known_error": "Its classing of a given order agreed with a second analysis for all 137 antiferromagnets in our tests, so it is as sure as the calculated order and structure."}, "notes": ["In the calculated order, spins are parallel out to 4.79 Å, and opposed in all of the Co–Co pairs at 5.60 Å and in half at 6.45 Å. The real crystal's pattern can be another.", "The remaining notes are on the crystal's structure and ground state.", "r²SCAN puts the magnetic metals Cr, Fe and Co too low in energy beside many of their compounds, so one that has been made can seem unstable, most of all where that element is among its competing phases.", "r²SCAN can give a metal moments that are too large, or that the real one lacks, and can choose the wrong order."], "structure": {"cell": {"a": 7.058, "b": 13.942, "c": 4.207}, "sites": [["Y", "2a", 0, 0, 0], ["Y", "4g", 0.063, 0.2457, 0], ["Y", "4h", 0.153, 0.5884, 0.5], ["Co", "4g", 0.119, 0.4438, 0], ["Al", "4h", 0.2051, 0.8662, 0.5]], "relaxed_in": "r²SCAN", "starting_structure": "a guess, made by putting other elements into another crystal's structure, and relaxing or resizing it with learned potentials"}, "values": {"is_altermagnet": false, "largest_spin_moment_within_a_sphere_μB": 1.09, "best_other_order_less_best_altermagnet_meV_per_magnetic_atom": -14}, "ground_state": {"method": "r²SCAN", "program": "dft", "energy_above_hull_meV_per_atom": 4, "magnetic_order": "antiferromagnetic"}, "notes_on_the_results": {"notes": ["It isn't an altermagnet, since a translation takes one spin's atoms to the other's, which makes the two spins' bands the same at every k-point. Of the orders that were searched, the best altermagnet lies 14 meV per Co higher. That compares the best order of each sort on the structure and k-points of the search's rougher runs, and so leaves out what each gains by relaxing. The two oppose about the same shares of the near pairs of spins, so a list of orders by those shares may show them as one."]}}